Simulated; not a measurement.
{"formula": "YIn3S6", "space_group": "P2_1/m", "property": "point defect", "of": {"defect": "Sn on In's site", "site": ["In", "2e", 0.9824, 0.25, 0.7048]}, "method": {"name": "HSE06 supercell at one k-point, with the atoms held where r²SCAN left them after a search in PBEsol, and corrected for its size", "program": "VASP 6.6.1, with our DFT code for the band gap and the permittivities, and pydefect 0.10.1 for the correction"}, "notes": ["Only the nearest neighbours are listed, so longer bonds may be left out.", "The remaining notes are on the crystal's structure and ground state.", "The gap in r²SCAN is typically 20 to 30% too narrow, by our tests."], "caution": "Some of these results are doubtful; see the notes after them.", "values": {"host_band_gap_eV": 1.98, "stable_charges": null, "transition_levels": [{"charges": "+1/-1", "above_valence_band_eV": null, "below_conduction_band_eV": null}]}, "structure": {"cell": {"a": 10.85, "b": 3.852, "c": 11.221, "beta": 111.95}, "sites": [["Y", "2e", 0.2019, 0.25, 0.051], ["In", "2e", 0.334, 0.25, 0.4387], ["In", "2e", 0.5962, 0.25, 0.1692], ["In", "2e", 0.9824, 0.25, 0.7048], ["S", "2e", 0.1049, 0.25, 0.4515], ["S", "2e", 0.2396, 0.25, 0.7976], ["S", "2e", 0.5616, 0.25, 0.3961], ["S", "2e", 0.5895, 0.25, 0.9283], ["S", "2e", 0.7606, 0.25, 0.7449], ["S", "2e", 0.9631, 0.25, 0.101]], "relaxed_in": "r²SCAN", "starting_structure": "a calculated one from the Alexandria database"}, "ground_state": {"method": "r²SCAN", "program": "our DFT code", "energy_above_hull_meV_per_atom": 34, "magnetic_order": "none"}, "notes_on_the_results": {"notes": ["Charges from +1 to −1 were calculated, in a supercell of 60 atoms whose images lie 10.8 Å apart. There, at one mean-value k-point, away from Γ, VASP relaxed 13 defect structures with PBEsol, and then, with r²SCAN, the best at each charge that the defect held. A relaxation stops, often at its first step in the second functional, once it is predicted to gain under 4 meV more in the first or 8 meV in the second, and that gain is counted. One that runs out of steps may have up to 50 meV left. The size correction (after Kumagai and Oba) uses a static permittivity of 17 to 22 by axis. Of three sites it is on the one that is lowest at a charge of +1, by 0.27 and 0.29 eV in PBEsol. Its other charges were started only there, and on another site its levels may differ.", "VASP then ran HSE06 on four of the defect's structures and on the perfect cell, with the atoms held. Those are the states that were stable in r²SCAN or might become so, and the hybrid hasn't tested any other charge. The valence-band top is the perfect cell's highest level, moved by r²SCAN's step from its k-point to the true top, and the gap of 2.0 eV is HSE06's by our DFT code.", "As the Fermi level rises through the gap, the defect's charge seems to go from +1 to −1. (+1/−1) isn't settled: at a charge of 0, the study in r²SCAN, with self-interaction taken out, traps its electron, and the hybrid binds it less than that study does, and by under 0.6 eV if at all, on a structure from that study. Whatever that state's energy, the charges +1 and −1 cross 1.66 eV above the valence-band top and 0.31 eV below the conduction-band bottom, so the donor level is at least that deep. The charge of −1 may not be stable at all, since the state at a charge of 0 may lie lower.", "Counting from the valence-band top, the study from r²SCAN's energies, in the same gap, has (+1/0) at 1.43 eV; (0/−1) unsettled at 1.95 eV. That study's energy at a charge of 0 isn't plain r²SCAN's, whose self-interaction tends to spread a carrier. The trapped electron's energy is taken from its orbital, as calculated in the same structure without that carrier. Not all of that study's levels are settled.", "At a charge of +1, it has 6 S at 2.50 to 2.69 Å, where In had 6 S at 2.54 to 2.80 Å. At a charge of −1, it has 7 S at 2.70 to 3.28 Å, where In had 6 S at 2.54 to 2.80 Å, and lies 0.3 Å off the site.", "With self-interaction taken out, the study in r²SCAN traps an electron 0.55 eV from the conduction-band bottom, at a charge of 0. Methods can differ by half an eV or more on such a carrier, even on one structure.", "These further numbers aren't settled. A state at a charge of 0 isn't counted, since a carrier is bound less than in r²SCAN with its self-interaction taken out. If it is counted, then by HSE06's own states, at +1, 0 and −1, the metastable (+1/0) lies 0.28 eV below the conduction-band bottom."], "on_the_method": {"known_error": "Twenty donors' levels were 0.13 eV from measured ones on average, but the eight deeper than 0.1 eV were 0.3 off and the worst 1.2."}}, "run_times": {"this_property": ["Our DFT code, r²SCAN single point (20 atoms, 24 k-points): 14 s on 4 vCPUs (Intel Xeon 6975P-C).", "Our DFT code, HSE06 single point with band energies (20 atoms, 30 k-points, bands at 3 k-points): 3.9 min on 16 vCPUs (AMD EPYC).", "Our DFT code, r²SCAN single point with band energies (20 atoms, 48 k-points, bands at 4 k-points): 21 s on 4 vCPUs (Intel Xeon).", "Our DFT code, r²SCAN DFPT Γ-point phonons, permittivity and Born charges with their ground state (20 atoms, 40 k-points, further k-points of its own for the field's response): 5.2 min on 4 vCPUs (AMD EPYC).", "pydefect, finite-size charge corrections, 22 runs: 2 s each on 4 vCPUs (Intel Xeon), summing to 44 s.", "Its runs, timed or not, include those on the perfect crystal, and the semilocal search for the defect's structures."]}}